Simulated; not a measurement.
{"formula": "Mg2ZnRuO6", "space_group": "R3", "property": "Mössbauer parameters", "of": {"nucleus": "99Ru"}, "method": {"name": "r²SCAN", "program": "dft", "known_error": "In our tests its isomer shifts missed 11 measured ones by 0.06 mm/s on average, of a range of 1.9."}, "notes": ["The parameters are for atoms at rest. Velocities are for the γ ray of 89.4 keV. The coupling is eQVzz, for the excited level's tabulated quadrupole moment Q of +231 mb (Stone, IAEA, INDC(NDS)-0833, 2021).", "The hyperfine field rests on the calculated magnetic order, leaves out its orbital and dipolar parts, which can be as large, and isn't given as a value. In our tests on two oxides, with parallel spins, it was 0.9 and 2.9 times the measured one.", "The isomer shift is against Ru metal, from the density at the nucleus by a straight line that is fitted to the measured shifts of 11 sites. Four of those are complex ions, which we calculated in salts of our own choice. We haven't compared this nucleus's calculated couplings with measured ones.", "The gradients are those of the magnetic state, whose order, uneven filling of the orbitals or slight distortion can give a site a gradient or an asymmetry that the structure's symmetry forbids.", "The gradient at Ru depends on how its open d shell is filled, which spin–orbit coupling, left out here, can change. In our tests on four salts of Fe with nearly degenerate d orbitals, the splittings were mostly 1.6 to 3 times too large.", "The remaining notes are on the crystal's structure and ground state.", "Without a U, r²SCAN can turn an insulating oxide or halide with moments into a metal.", "r²SCAN can give a metal moments that are too large, or that the real one lacks, and can choose the wrong order."], "caution": "The crystal's structure or ground state is in some doubt; see the notes after the results.", "values": {"sites": {"Ru": {"isomer_shift_mm_per_s": 0.26, "quadrupole_coupling_mm_per_s": 0.52, "Vzz_1e21_V_per_m2": 6.71, "asymmetry": 0, "Vzz_axis": "along c", "contact_hyperfine_field_T": null}}}, "structure": {"cell": {"a": 5.114, "c": 13.729}, "sites": [["Mg", "3a", 0, 0, 0], ["Mg", "3a", 0, 0, 0.4965], ["Zn", "3a", 0, 0, 0.2171], ["Ru", "3a", 0, 0, 0.6994], ["O", "9b", 0.0004, 0.3633, 0.4333], ["O", "9b", -0.002, 0.7052, 0.6058]], "relaxed_in": "r²SCAN", "starting_structure": "a calculated one from the Alexandria database"}, "ground_state": {"method": "r²SCAN", "program": "dft", "energy_above_hull_meV_per_atom": 55, "magnetic_order": "ferromagnetic"}, "notes_on_the_results": {"notes": ["At Ru the calculation gives a contact hyperfine field of −36.3 T, counted as positive along the crystal's net spin moment.", "By Löwdin's projections, Ru's d orbitals hold 5.91 electrons, and dxy + dx²−y² − (dxz + dyz)/2 − dz² is +0.08, with z along the axis of Vzz. These counts move charge from anions to cations, so they compare only between sites with like neighbours, and to about 0.03 electron. A positive imbalance makes Vzz more positive, but uneven p orbitals, which aren't counted, often outweigh it.", "The remaining notes are on the crystal's structure and ground state.", "The Ru ions lie on a symmetry axis and, by a rough count from the net moment, may have their d level partly filled. Uniform strains that split it led to no clearly lower state, but no run started from a Jahn–Teller distortion that alternates from ion to ion. So r²SCAN could have missed a gap that needs such a distortion, or an order of the orbitals or charges.", "The ground state leaves out spin–orbit coupling, which is strong on Ru, and can change or remove the moments, and with them the order and any gap."]}, "run_times": {"this_property": ["r²SCAN single point with electric field gradients, 2 runs (10 atoms, spin-polarised): 76 s (2,000 k-points) and 1.7 min (16×16×16 k-mesh) on 16 vCPUs (AMD EPYC).", "r²SCAN single point (10 atoms, 1,024 k-points, spin-polarised): 38 s on 16 vCPUs (AMD EPYC).", "Together these used 58 vCPU-minutes."]}}